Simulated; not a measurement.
{"formula": "Ca2AgAu", "space_group": "P2_1/m", "property": "optical response and colour of a metal", "method": {"name": "r²SCAN", "program": "dft", "known_error": "In our tests on 21 metals, its reflectance near 633 nm missed the measured one by 4 percentage points in the median, but by 19 to 28 in copper, TiN and AuAl₂, and in an earlier test by 38 in VN."}, "notes": ["The spectrum is that of independent particles, without local fields or spin–orbit coupling. The free electrons' damping isn't calculated, but taken as 0.1 eV. The transitions between bands are smeared by 0.1 eV, and their lifetimes, which would smooth peaks and dips, are left out.", "A reflectance is a flat surface's at normal incidence, and the colour is that of its mirror reflection in daylight. They and ε are means over polarisations. The film is free-standing and has that mean ε, and the sunlight is AM1.5G. The sphere is far smaller than the wavelength, and a value for a range is a mean over photon energy. The dip is the lowest clear local minimum from 390 to 750 nm, and its place is only rough.", "r²SCAN puts the filled d bands of Ag and Au too high, so any transitions from them begin too low, in a true metal by some tenths of an eV.", "The lowest plasmon is taken as the first energy at which ε₁ rises through zero with an ε₂ under 2, or under 5 if that zero is sharp. The strongest peak of energy loss can lie far higher."], "values": {"unscreened_plasma_energy_of_free_electrons_eV": 4.49, "least_unscreened_plasma_energy_over_polarisations_eV": 3.84, "polarisation_of_plasmon_and_onset": "in the direction in which the crystal conducts best", "lowest_plasmon_eV": 3.91, "interband_onset_eV": null, "width_of_clear_window_above_plasmon_eV": 0.0, "reflectance_percent": {"450 nm": 56, "550 nm": 58, "633 nm": 59, "650 nm": 61}, "permittivity_at_633_nm": {"ε1": -6.2, "ε2": 9.9}, "dip_in_reflectance": {"wavelength_nm": 490, "reflectance_percent": 55}, "interband_ε2": {"0.5 eV": 42, "0.75 eV": 39, "1 eV": 27, "1.25 eV": 17, "1.5 eV": 12, "2 eV": 9.8, "3 eV": 5.2, "5 eV": 4.2}, "plasmonic_quality_−ε1/ε2_at_633_nm": 0.62, "colour_CIELAB": {"L*": 81, "a*": 1, "b*": 1, "C*": 2}, "sunlight_absorbed_by_an_opaque_piece_percent": 34, "daylight_through_a_10_nm_film_percent": 41, "width_of_hyperbolic_range_eV": 0.0, "absorption_of_a_small_sphere_in_water_um2_per_um3": {"400 to 700 nm": 35, "700 to 1350 nm": 6.7}, "mean_interband_ε2_from_800_to_2500_nm": 27}, "structure": {"cell": {"a": 5.936, "b": 4.611, "c": 8.036, "beta": 109.86}, "sites": [["Ca", "2e", 0.2123, 0.25, 0.4324], ["Ca", "2e", 0.2255, 0.25, 0.9269], ["Ag", "2e", 0.6588, 0.25, 0.7868], ["Au", "2e", 0.6482, 0.25, 0.2897]], "relaxed_in": "r²SCAN", "starting_structure": "a calculated one from the Alexandria database"}, "ground_state": {"method": "r²SCAN", "program": "dft", "energy_above_hull_meV_per_atom": 0, "magnetic_order": "none"}, "notes_on_the_results": {"notes": ["The free electrons' plasma energy is 4.49 eV (5.4 along b, 4.0 nearly perpendicular to the bc plane and 3.8 at 8° from c). The plasmon is given for light polarised in the direction in which the crystal conducts best. With the transitions between bands, the lowest plasmon lies at 3.91 eV, where that polarisation's ε₁ rises through zero and ε₂, with the free electrons' part, is 2.1. With such a loss a zero counts only if its width is under a fifth of its energy, and this one's width is 0.69 eV.", "Up to 8 eV, the mean ε₂ of the transitions between bands has a local peak of 4.2 at 5.0 eV. For light polarised in the direction in which the crystal conducts best, the ε₂ of the transitions between bands is already over 1 at 0.3 eV, the lowest energy that is looked at, so no onset is given. It is over 1 at the plasmon, so no clear window, in which it would stay under 1, opens there.", "At 633 nm, depending on the polarisation, the reflectance runs from 57 to 63%, a contrast of 5 points by the unrounded values.", "Between 0.5 and 5 eV, a small sphere of it in water absorbs with its most prominent peak at 3.45 eV, where its cross-section for each volume is 141 μm² per μm³ and ε is −3.0 + 2.4i for the polarisation that absorbs most. The sphere's plasmon needs ε₁ near −3.5 and a small ε₂.", "From 4.64 eV to 6.01 eV, ε₁ is negative for one polarisation and positive for another, and that is the widest of several such stretches. But to count as hyperbolic it has to be larger in size than ε₂ in both, and no such range is 0.05 eV wide. Within that stretch it comes nearest at 5.72 eV, where ε is −0.73 + 3.7i perpendicular to the bc plane and 0.96 + 3.6i along c."]}, "run_times": {"this_property": ["r²SCAN single point with independent-particle optics (8 atoms, 300 k-points, 150-point k-mesh for the optics, 138 bands, k·p interpolation between the k-points): 2.3 min on 4 vCPUs (Intel Xeon)."]}}